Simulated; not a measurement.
{"formula": "Sr3Fe2RuO9", "space_group": "P-3m1", "property": "surface energy and work function", "of": {"face": "(1 0 -1 0)", "terminations": ["half a plane of O, with SrFeO at 0.78 Å beneath it as cut", "half a plane of O, with SrFeO at 0.77 Å beneath it as cut"]}, "method": {"name": "r²SCAN on a slab", "program": "dft", "known_error": "In our r²SCAN tests on four faces of Fe and Ni, work functions were 0.25 to 1.0 eV too low, and Fe's mean surface energy matched measurement; other magnets' are untested."}, "notes": ["The slab was started in the crystal's magnetic order, and no other was tried at the face.", "The surface stress is rough: in our test on one face of a metal, it went from 0.8 to 1.9 N/m with the mesh and the thickness.", "The moments are sizes, for each element's outermost atoms, however deep those lie. Each is within a sphere whose radius is about 0.4 of its atom's shortest bond, so a change in that bond at the face changes the value by that alone.", "The cut leaves half of one plane on each side, and a face that ends in a whole plane can have very different values.", "The cut breaks 26.8 Sr–O (2.71 to 2.82 Å) and 10.7 Fe–O (1.90 to 1.94 Å) bonds per nm², for the two new faces together.", "The slab's two sides differ, so its energy and stress are their means, and any pair of numbers is in the order of the terminations.", "The slab's atoms weren't shaken in DFT, so any distortion that orders the orbitals at the face may have been missed. In our tests with a U on six faces whose ions have a choice of orbitals, shaking lowered two surface energies, by 12 and 23%.", "The slab is bare and stoichiometric. A learned potential (PET-OMat) chose its cut and starting positions, from which r²SCAN relaxed it. A reconstruction may have been missed, and no other thickness was tried.", "The remaining notes are on the crystal's structure and ground state.", "Without a U, r²SCAN can turn an insulating oxide or halide with moments into a metal.", "r²SCAN can give a metal moments that are too large, or that the real one lacks, and can choose the wrong order."], "caution": "Some of these results are doubtful; see the notes after them.", "values": {"mean_surface_energy_J_per_m2": 1.0, "work_function_eV": null, "mean_tensile_surface_stress_averaged_over_directions_N_per_m": 0.5, "outer_atoms_move_out_from_slab_middle_A": [{"O": 0.18}, {"O": 0.2}], "moment_within_spheres_of_topmost_atoms_μB": [{"Fe": 2.84, "Ru": 1.35}, {"Fe": 2.84, "Ru": 1.35}], "their_moment_within_spheres_in_the_crystal_μB": [{"Fe": 3.45, "Ru": 1.43}, {"Fe": 3.45, "Ru": 1.43}]}, "structure": {"cell": {"a": 5.504, "c": 6.751}, "sites": [["Sr", "1a", 0, 0, 0], ["Sr", "2d", "1/3", "2/3", 0.3311], ["Fe", "2d", "1/3", "2/3", 0.8414], ["Ru", "1b", 0, 0, 0.5], ["O", "3e", 0.5, 0, 0], ["O", "6i", 0.1662, 0.8338, 0.6653]], "relaxed_in": "r²SCAN", "starting_structure": "a calculated one from the Alexandria database", "slab": {"atoms": 90, "thickness_A": 14.2, "surface_cell": {"a": 8.6, "b": 8.86, "gamma": 101.3}}}, "ground_state": {"method": "r²SCAN", "program": "dft", "energy_above_hull_meV_per_atom": 12, "magnetic_order": "antiferromagnetic"}, "notes_on_the_results": {"notes": ["The crystal has next to no gap, but the slab has one of 0.22 eV, and its Fermi level is taken at the middle of that. So its levels are unreliable, and aren't given as values.", "Relaxing moves O atoms by up to 1.8 Å, so the values are of a face that has rearranged, and may no longer end as it was cut.", "In r²SCAN+U (U = 2.5 eV on Fe) the crystal is a metal. Here it's relaxed and cut without the U, which our slabs keep only for closed shells, or for magnets with a clear gap. The slab's d or f electrons may still have settled in other orbitals than the crystal's, which isn't checked directly.", "The remaining notes are on the crystal's structure and ground state.", "In its magnetic order, a distortion strains the crystal by up to 2.5% and shifts atoms by up to 0.08 Å, which is averaged out in the structure that is given.", "The ground state leaves out spin–orbit coupling, which is strong on Ru, and can change or remove the moments, and with them the order and any gap."]}, "run_times": {"this_property": ["The learned potential PET-OMat, first guess at the structure, which DFT may not use (30 atoms): 11 s on 4 vCPUs (Intel Xeon).", "The learned potential PET-OMat, screening and relaxations of candidate slabs, 5 runs: from 12 s (at most 96 atoms) to 8.2 min (at most 200 atoms, 6 faces) on 16 vCPUs (AMD EPYC), summing to 22 min.", "r²SCAN relaxation in a fixed cell, 2 runs (120 atoms, 16 k-points, spin-polarised, cell with vacuum): 9.6 min (8 steps) and 12 min (10 steps) on 32 vCPUs (AMD EPYC).", "r²SCAN relaxation in a fixed cell, 2 runs (spin-polarised, cell with vacuum): 3.0 min (60 atoms, 28 k-points, 8 steps) and 12 min (90 atoms, 25 k-points, 10 steps) on 16 vCPUs (AMD EPYC).", "r²SCAN single point, 7 runs (spin-polarised): from 67 s (30 atoms, 600 k-points) to 16 min (120 atoms, 25 k-points, cell with vacuum) on 16 vCPUs (AMD EPYC), summing to 55 min.", "r²SCAN single point with band energies, 2 runs (spin-polarised, cell with vacuum): 3.3 min (60 atoms, 60 k-points, bands at 18 k-points) and 13 min (90 atoms, 49 k-points, bands at 20 k-points) on 16 vCPUs (AMD EPYC).", "Together these used 40 vCPU-hours.", "These runs were for 4 cuts of its faces together."]}}